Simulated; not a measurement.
{"formula": "Sc4CuAu3", "space_group": "R-3m", "property": "orbital make-up of the electronic states", "method": {"name": "r²SCAN, with Löwdin's projections of the states", "program": "our DFT code", "known_error": "In our tests on 61 crystals, our DFT code and VASP agreed within 0.05 eV on a centre and 1 point on a share nine times in ten, but another choice of orbitals often changes a share by 10 to 60% of itself, and typically moves a centre by 0.1 eV, or by 0.3 for an early metal's d and 0.7 for a metal's p."}, "notes": ["Our DFT code projects the states on free atoms' orbitals, made orthogonal by Löwdin's method, and our own script averages over energy, so counts and shares are approximate.", "A shell's centre is the mean energy of the middle 80% of its filled states, over all its element's atoms, and its marks are the means around their 10% and 90% points. Its count includes its share of the bonds, so a formally empty shell has one too.", "Energies are from the Fermi level, and states are counted down to −12 eV, or −17 for Sc 3d. A shell may have gaps between its marks, so its centre is a mean and needn't be a level. Weight in a distant band can pull a mark far out, and the centre too.", "Densities of states are of both spins, and are converged to about 5%, except beside narrow peaks and in dips. Those at the Fermi level are averaged over about 0.1 eV, so beside a steep edge they take in its tail.", "The rest of the states lies in shells that aren't named, such as most elements' outer s, or in no orbital, as between the atoms. Most metals' empty p shells aren't projected on, so their neighbours' counts and shares take in part of that weight.", "The d shell of Sc is wide enough to take in part of the neighbours' states, so its weight in the filled states and at the Fermi level can be too high.", "These states are calculated without spin–orbit coupling, which would split Au 5d."], "values": {"filled_shells": {"Sc 3d": {"electrons_per_atom": 1.9, "centre_eV": -2.31, "lower_mark_eV": -5.7, "upper_mark_eV": -0.3}, "Cu 3d": {"electrons_per_atom": 9.7, "centre_eV": -3.07, "lower_mark_eV": -3.5, "upper_mark_eV": -2.6}, "Au 5d": {"electrons_per_atom": 9.6, "centre_eV": -5.32, "lower_mark_eV": -6.0, "upper_mark_eV": -4.3}}, "states_at_the_fermi_level_per_eV_per_atom": 0.59, "mean_states_per_eV_per_atom_in_ranges_from_the_fermi_level": {"−1.5 to 0 eV": 0.57, "−0.3 to 0 eV": 0.58, "0 to 0.3 eV": 0.71, "0 to 1.5 eV": 1.08}, "shares_at_the_fermi_level_percent": {"Sc 3d": 64, "Au 5d": 6, "Cu 3d": 2, "the rest": 29}, "states_at_the_fermi_level_per_eV_per_atom_of_its_element": {"Sc 3d": 0.74, "Cu 3d": 0.1, "Au 5d": 0.087}}, "structure": {"cell": {"a": 4.734, "c": 23.322}, "sites": [["Sc", "6c", 0, 0, 0.1237], ["Sc", "6c", 0, 0, 0.3743], ["Cu", "3a", 0, 0, 0], ["Au", "3b", 0, 0, 0.5], ["Au", "6c", 0, 0, 0.2543]], "relaxed_in": "r²SCAN", "starting_structure": "a calculated one from the Alexandria database"}, "ground_state": {"method": "r²SCAN", "program": "our DFT code", "energy_above_hull_meV_per_atom": 6, "magnetic_order": "none"}, "notes_on_the_results": {"notes": ["Within 1.5 eV of the Fermi level the density of states, per eV and atom and averaged over about 0.1 eV, is highest (1.73) at +0.70 eV. It stays above half of that from +0.28 to +0.88 eV. Within 1.5 eV of the Fermi level it is lowest (0.31) at the lower end of that range."]}, "run_times": {"this_property": ["Our DFT code, r²SCAN single point with density of states (8 atoms, 9×9×9 k-mesh, 16×16×16 k-mesh for the density of states): 24 s on 16 vCPUs (AMD EPYC)."]}}